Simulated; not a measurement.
{"material": "amorphous B₆₆Zr₂₂Si₁₂ oxynitride with 17% N", "family": "silicate glasses and oxynitrides", "design": {"base": "B", "second": "Si", "second_percent": 12, "third": "Zr", "third_percent": 22, "fourth": null, "fourth_percent": 0, "nitrogen": 17}, "nominal_atomic_percent": {"B": 25.99, "N": 10.3, "O": 50.31, "Si": 4.73, "Zr": 8.66}, "method": "One cell of this glass, which learned potentials quenched from the melt and DFT then relaxed. One cell's values scatter about the glass's. Springs kept the hot anions from pairing. So fast a quench leaves more disorder than a real glass has, and the composition may really crystallise or unmix. VASP then calculated the cells in r²SCAN+rVV10 at one k-point, without spin. A cell counts as relaxed if no force is over 0.15 eV/Å. A learned potential proposes how the ions follow a strain or a field, and directions in which it slides are pinned. That can leave one cell's modulus a fifth too high. The moduli are Voigt's averages, an upper bound. Neighbours are counted within 1.32 times the cation's usual distance to its three nearest anions, and their means are over the cations. The mean bond length averages each kind of bond's median. The formation energy is from the elements' crystals and molecules, whose runs had their own cutoff and k-meshes, with no correction. The electrons' responses are plain r²SCAN's. The spectrum is of independent electrons on a finer mesh, with the empty bands raised by HSE06's shift. Tauc's line is fitted where α is 30,000 to 200,000 per cm, and no gap is given where it ends well below the cells' lowest transitions. The index is at 633 nm, from ε∞ in a finite field, with that spectrum's dispersion.", "check_against_measurements": {"summary": "Against measurements on dense films and bulk glasses of oxides and oxynitrides, this method's mean error, and its root-mean-square error in a change, were: density 1% low and 5% (45 cases); Young's modulus 18% low and 21% (29 cases); index 1% high and 3% (34 cases); dielectric constant κ 3% low and 37% (76 cases); Tauc gap 13% low and 23% (31 cases, and 1 with no value). Over amorphous materials of all sorts, they were 1% high and 2% for 50 bond lengths, and 1% high and 13% for 53 coordination numbers. No formation energy or thermal conductivity was compared.", "properties": {"density": {"bar": "met", "least_change_taken_as_resolved": "12%"}, "Young's modulus": {"bar": "missed, with an error in a change of 21% (23% among films), against a bar of 11% and 64% for predicting no change", "least_change_taken_as_resolved": "26%"}, "refractive index": {"bar": "missed, with an error in a change of 4.1% among films, against a bar of 3.5% and 19% for predicting no change", "least_change_taken_as_resolved": "7%"}, "dielectric constant κ": {"bar": "missed, with an error in a change of 37% (45% among films), against a bar of 15% and 90% for predicting no change", "least_change_taken_as_resolved": "57%"}, "Tauc gap": {"bar": "missed, with an error in a change of 23%, against a bar of 9% and 39% for predicting no change", "least_change_taken_as_resolved": "26%"}, "mean bond length": {"bar": "missed, with an error in a change of 2.7% among films, against a bar of 2% and 22% for predicting no change", "least_change_taken_as_resolved": "4%"}, "mean coordination number": {"bar": "missed, with an error in a change of 13% (15% among films), against a bar of 10% and 69% for predicting no change", "least_change_taken_as_resolved": "17%"}}}, "caution": "Some of these results are doubtful; see the notes after them.", "atoms_in_the_cell": {"B": 27, "N": 11, "O": 52, "Si": 5, "Zr": 9}, "density_g_per_cm3": 3.135, "youngs_modulus_gpa": 86.37, "mean_coordination": 3.927, "mean_bond_length_angstrom": 1.711, "formation_energy_ev_per_atom": -2.487, "static_dielectric_constant": 8.384, "refractive_index": 1.8, "tauc_gap_ev": 4.268, "bulk_modulus_gpa": 58.34, "shear_modulus_gpa": 34.458, "electronic_dielectric_constant": 3.158, "hse06_gap_between_levels_at_gamma_ev": 4.233, "failures": [], "structure_from_the_learned_potential": {"cubic_cell_side_angstrom": 10.574, "positions_angstrom": {"B": [[0.997, 10.554, 7.512], [7.136, 9.839, 9.634], [8.903, 10.057, 7.599], [9.224, 9.844, 1.875], [7.823, 5.555, 4.005], [0.749, 9.79, 0.936], [2.825, 8.091, 2.842], [0.995, 4.854, 0.554], [5.471, 2.682, 4.937], [7.086, 4.797, 2.094], [0.814, 8.872, 4.062], [0.603, 0.66, 5.064], [2.461, 4.482, 3.573], [5.909, 10.511, 1.138], [10.124, 1.451, 1.807], [0.998, 2.438, 3.392], [5.771, 3.486, 0.576], [4.364, 2.06, 9.78], [4.882, 4.223, 2.838], [0.121, 4.097, 9.0], [7.865, 3.429, 8.434], [1.109, 7.332, 1.188], [3.643, 6.471, 9.541], [5.274, 5.976, 6.756], [0.144, 8.577, 8.542], [7.682, 4.981, 10.288], [8.299, 1.139, 8.522]], "N": [[1.289, 0.752, 6.322], [0.576, 6.21, 0.47], [0.194, 1.91, 4.481], [8.286, 10.378, 8.967], [7.606, 4.713, 8.914], [6.99, 4.249, 0.774], [7.919, 9.356, 6.67], [10.409, 9.712, 7.76], [8.666, 1.037, 7.066], [10.194, 0.072, 1.317], [4.679, 3.627, 1.514]], "O": [[4.248, 2.631, 5.556], [2.157, 3.144, 3.599], [8.498, 6.038, 0.125], [0.348, 8.47, 1.072], [9.314, 7.038, 6.075], [1.945, 10.135, 0.507], [4.145, 7.957, 3.109], [2.073, 4.458, 1.28], [1.826, 7.542, 6.21], [7.824, 6.867, 3.645], [5.572, 2.665, 10.062], [4.656, 10.175, 0.804], [0.051, 7.753, 4.048], [7.013, 10.2, 0.391], [7.235, 5.218, 5.178], [8.115, 4.616, 2.983], [9.723, 7.838, 9.156], [8.496, 9.181, 2.622], [1.471, 8.163, 8.728], [3.744, 9.01, 7.552], [4.644, 6.834, 5.87], [9.971, 4.577, 5.783], [7.897, 0.214, 4.565], [3.141, 2.802, 7.667], [2.263, 4.713, 6.072], [8.011, 2.289, 9.176], [0.423, 3.9, 10.319], [1.499, 5.436, 3.67], [3.786, 7.662, 10.155], [8.208, 3.443, 7.077], [2.078, 9.002, 3.571], [0.28, 3.117, 8.124], [5.925, 5.369, 2.659], [5.645, 0.168, 6.561], [4.378, 0.892, 9.025], [6.177, 9.105, 8.986], [3.32, 6.465, 8.187], [0.144, 9.986, 4.561], [8.888, 1.911, 2.112], [2.046, 0.118, 8.419], [3.199, 2.601, 10.231], [3.801, 5.239, 10.107], [0.692, 2.133, 2.087], [6.384, 6.559, 7.349], [3.824, 4.851, 3.552], [6.133, 0.701, 2.269], [10.194, 5.377, 8.637], [5.671, 3.215, 3.681], [2.274, 7.31, 1.868], [6.63, 2.065, 5.353], [6.434, 8.488, 4.907], [4.908, 4.682, 6.901]], "Si": [[3.522, 3.883, 6.535], [9.867, 6.425, 9.92], [7.26, 0.479, 6.093], [2.601, 7.793, 7.564], [3.394, 3.99, 0.492]], "Zr": [[5.92, 8.653, 7.01], [10.089, 2.639, 6.369], [7.359, 1.718, 3.299], [3.48, 9.637, 9.903], [0.726, 6.074, 5.352], [8.589, 8.539, 4.763], [5.519, 6.98, 4.041], [8.284, 5.517, 6.961], [3.469, 0.949, 7.146]]}}, "structure_relaxed_by_dft": {"cubic_cell_side_angstrom": 10.586, "positions_angstrom": {"B": [[0.998, 10.574, 7.501], [7.189, 9.838, 9.655], [8.928, 10.074, 7.61], [9.19, 9.856, 1.856], [7.844, 5.563, 4.017], [0.715, 9.794, 0.94], [2.839, 8.126, 2.845], [0.998, 4.854, 0.586], [5.483, 2.689, 4.949], [7.104, 4.807, 2.091], [0.814, 8.892, 4.072], [0.581, 0.681, 5.062], [2.448, 4.482, 3.57], [5.899, 10.497, 1.13], [10.085, 1.449, 1.785], [0.951, 2.458, 3.382], [5.777, 3.503, 0.556], [4.362, 2.054, 9.771], [4.884, 4.231, 2.833], [0.134, 4.105, 9.035], [7.879, 3.439, 8.451], [1.103, 7.338, 1.222], [3.637, 6.453, 9.546], [5.298, 5.975, 6.741], [0.169, 8.6, 8.559], [7.691, 4.985, 10.298], [8.331, 1.15, 8.552]], "N": [[1.254, 0.795, 6.329], [0.58, 6.212, 0.501], [0.162, 1.927, 4.476], [8.324, 10.401, 8.988], [7.601, 4.719, 8.927], [7.002, 4.257, 0.772], [7.94, 9.391, 6.672], [10.436, 9.722, 7.765], [8.693, 1.051, 7.086], [10.175, 0.068, 1.308], [4.692, 3.639, 1.506]], "O": [[4.254, 2.64, 5.561], [2.119, 3.149, 3.601], [8.501, 6.056, 0.122], [0.33, 8.472, 1.118], [9.335, 7.065, 6.109], [1.91, 10.128, 0.488], [4.168, 8.015, 3.094], [2.076, 4.443, 1.309], [1.842, 7.56, 6.212], [7.838, 6.882, 3.657], [5.563, 2.695, 10.036], [4.657, 10.162, 0.747], [0.051, 7.77, 4.064], [7.031, 10.205, 0.401], [7.261, 5.215, 5.19], [8.139, 4.643, 2.977], [9.775, 7.861, 9.199], [8.474, 9.206, 2.628], [1.509, 8.193, 8.739], [3.781, 8.997, 7.571], [4.672, 6.817, 5.834], [9.988, 4.603, 5.807], [7.89, 0.224, 4.565], [3.187, 2.798, 7.695], [2.262, 4.704, 6.082], [8.049, 2.301, 9.203], [0.415, 3.904, 10.36], [1.493, 5.449, 3.678], [3.799, 7.653, 10.148], [8.242, 3.458, 7.095], [2.087, 9.02, 3.597], [0.313, 3.132, 8.152], [5.936, 5.363, 2.679], [5.653, 0.172, 6.572], [4.387, 0.881, 9.021], [6.275, 9.057, 8.993], [3.321, 6.451, 8.181], [0.139, 10.013, 4.559], [8.833, 1.887, 2.071], [2.071, 0.116, 8.389], [3.197, 2.566, 10.262], [3.745, 5.212, 10.102], [0.624, 2.16, 2.078], [6.405, 6.563, 7.344], [3.814, 4.84, 3.547], [6.094, 0.641, 2.289], [10.227, 5.394, 8.675], [5.672, 3.205, 3.683], [2.285, 7.336, 1.879], [6.643, 2.075, 5.371], [6.449, 8.506, 4.924], [4.925, 4.682, 6.904]], "Si": [[3.533, 3.887, 6.552], [9.887, 6.441, 9.962], [7.281, 0.488, 6.109], [2.626, 7.794, 7.566], [3.383, 3.967, 0.501]], "Zr": [[5.956, 8.657, 7.037], [10.127, 2.649, 6.401], [7.327, 1.703, 3.286], [3.431, 9.631, 9.892], [0.726, 6.092, 5.36], [8.599, 8.562, 4.771], [5.541, 7.012, 4.014], [8.309, 5.528, 6.976], [3.517, 0.952, 7.137]]}}, "notes_on_the_results": {"known_limit": "Over the 6 cells of amorphous B₆₆Zr₂₂Si₁₂ oxynitride with 17% N, 8 of the 159 B atoms have only two neighbours. The learned potential's fast quench often leaves such atoms, so boron's coordination here, and the properties that depend on it, needn't be a real glass's."}, "run_times": ["melt and quench on the learned potential PET-MAD-S 1.6 (with VASP's single points, to correct its pressure), 6 runs (99 to 104 atoms): 7,046 to 7,620 s each on 4 vCPUs (AMD EPYC).", "r²SCAN+rVV10 relaxation in VASP, 6 runs (99 to 104 atoms): 336 to 772 s each on 16 vCPUs (AMD EPYC, Intel Xeon).", "r²SCAN response to a field in VASP, 4 runs (99 to 104 atoms): 966 to 1,431 s each on 16 vCPUs (AMD EPYC, Intel Xeon).", "r²SCAN+rVV10 force constants in VASP, 4 runs (99 to 104 atoms): 399 to 1,065 s each on 16 vCPUs (AMD EPYC, Intel Xeon).", "r²SCAN+rVV10 elastic constants in VASP, 6 runs (99 to 104 atoms): 737 to 1,252 s each on 16 vCPUs (AMD EPYC, Intel Xeon).", "HSE06 levels in VASP, 4 runs (99 to 104 atoms): 103 to 183 s each on 16 vCPUs (AMD EPYC, Intel Xeon).", "r²SCAN optical spectrum in VASP, 4 runs (99 to 104 atoms): 404 to 675 s each on 16 vCPUs (AMD EPYC, Intel Xeon)."]}